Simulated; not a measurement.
{"fragment": "SiCl2F", "formula": "SiCl2F", "face": "NiSi(010)", "about": "Part of a network of reactions for the thermal atomic layer deposition of NiSi on itself. The slab was cut from the crystal at rev-vdW-DF2's lattice (a = 5.156, b = 3.364, c = 5.600 Å), and is 6.7 Å thick, with its lowest 40% of atoms held and Ni and Si outermost. In rev-vdW-DF2 its surface energy is 16% above that of the lowest face that was tried, (111), at chemical potentials midway between those of the film's equilibria with its two neighbouring solids. In rev-vdW-DF2's tests of this slab with Cl, CO and an adatom, a finer k-mesh than the energies' moved an energy of adsorption by up to 0.01 eV (0.9%), a wider cell (where the site was the same) by 0.05 eV (3.9%), and more held layers by 0.03 eV (2.3%), where the percentages are of those energies' mean size. Large adsorbates in the wide cell also shift the top atoms sideways, by up to 0.5 Å, which those tests don't cover. ", "method": "Plane-wave PAW DFT. rev-vdW-DF2 made the structures and vibrations, from starts that learned potentials proposed, and r²SCAN+rVV10, optB88-vdW and RPBE are single points on those structures. optB88-vdW is close kin to rev-vdW-DF2, so their agreement shows little, and RPBE has no dispersion, so it binds large fragments too weakly. A star marks what is adsorbed. Each fragment is alone in its cell on a clean face, where a film that grows is crowded and rough. Energies are electronic, with no zero-point energy unless they say so. The slab is Ni40Si40, with its lowest 32 atoms held, in a cell of 1.16 nm² by 22.5 Å, with a dipole correction. Its k-mesh is 2×2 shifted for structures and 3×3 shifted for energies, which are extrapolated from a Gaussian smearing of 0.2 eV. Each energy had a search for lower electronic states. rev-vdW-DF2's also tested for a magnet, and the other methods have spin only where it found one. Free molecules and solids were relaxed in rev-vdW-DF2 too, in cells and meshes of their own, and each method has one cutoff for them and the slab. Atoms count as bonded within 1.22 times the sum of their covalent radii plus 0.1 Å, and hollows of different stacking aren't told apart. Wavenumbers are with the slab held still, so by the reduced mass the stretch of a bond to one of its atoms is too low, by up to about half where that atom is much the lighter.", "search": "The learned potential PET-MAD relaxed 112 starts, which were made by docking it at random sites. It then tried 64 changes to the lowest. Another learned potential relaxed 144 more starts. DFT relaxed 5 of the proposed structures.", "known_errors": ["Against 9 binding energies of H, O and small molecules on Ru, Rh and Ir, derived from measurements, the mean absolute error was 0.33 eV (29% of the mean size) in rev-vdW-DF2, 0.49 (43%) in r²SCAN+rVV10, 0.33 (29%) in optB88-vdW and 0.29 (25%) in RPBE. In rev-vdW-DF2, all of them were too strong. RPBE's error is mostly that of NH₃ and two alkanes, which it binds too weakly or not at all. In rev-vdW-DF2, 7 differences between them of over 0.2 eV (0.61 on average) were 25% off, and 100% had the right sign. So rev-vdW-DF2 missed our pass mark (0.2 eV and 25%, with differences under 50% off and 85% right in sign). Trends between faces are barely tested. No measured case had a halogen, a precursor or a large ligand, or was on Mo or a compound.", "A random 75 early fragments were searched again, about three times as hard and from another seed. In rev-vdW-DF2 that found a state over 0.1 eV lower (3% of a mean formation energy) in 6 of them, by at most 0.8 eV. The larger ones among them had had about 50 to 65 starts on PET-MAD, where later ones have 112."], "first_starts_that_became_something_else_on_PET-MAD": {"SiClF* + Cl*": 12, "SiCl2* + F*": 3, "SiCl* + Cl* + F*": 2, "SiF* + 2 Cl*": 1}, "formation_energy_eV": {"reaction": "HF(g) + SiH4(g) + 2 HCl(g) → SiCl2F* + 3.5 H2(g)", "rev-vdW-DF2": -3.82, "r²SCAN+rVV10": -4.13, "optB88-vdW": -3.95, "RPBE": -2.71, "range": "1.42 eV, 39% of their mean size (0.31 eV without RPBE)", "signs": "agree"}, "in_rev-vdW-DF2": {"bonded": "Si to 1 Si; Cl to 1 Ni", "bonds_to_the_slab_Å": {"Si2–Si(s)": [2.34], "Cl3–Ni(s)": [2.55]}, "own_bonds_Å": {"F1–Si2": 1.6, "Si2–Cl3": 2.12, "Si2–Cl4": 2.07}, "bader_charge_e": -0.42, "bader_charges_e": {"F1": -0.85, "Si2": 1.87, "Cl3": -0.71, "Cl4": -0.73}, "work_function_eV": {"clean": 5.01, "with_it": 5.18}, "d_band_centre_of_the_bonded_atoms_when_clean_eV": -1.77, "largest_move_of_a_slab_atom_Å": 0.17, "wavenumbers_cm-1": "32 47 64 96 119 149 174 231 304 462 513 849", "poses_and_their_eV_above_it_on_the_structures_mesh": [["Si to 1 Si; Cl to 1 Ni", 0.0], ["Si to 1 Si; Cl to 1 Ni", 0.02], ["Si to 2 Si; Cl to 1 Ni (×2)", 0.04], ["Si to 2 Si; Cl to 2 Ni; Cl to 1 Ni", 0.12]], "structure_Å": "F1 0.00 0.00 3.29; Si2 -0.59 -1.00 2.19; Cl3 -2.69 -0.82 2.43; Cl4 -0.14 -2.91 2.86; Si(s) 0.22 -0.58 0.03; Ni(s) -3.39 -1.43 0.06"}, "run_times": ["a search for a fragment's poses with the learned potential PET-MAD (84 atoms): 477 s on 16 vCPUs (Intel Xeon).", "relaxations with a learned potential, and not DFT (84 atoms): 14 s on one shared H100.", "rev-vdW-DF2 relaxation of a slab, 6 runs (80 to 84 atoms): 40 to 118 s each on 16 vCPUs (AMD EPYC, Intel Xeon).", "rev-vdW-DF2 single point on a slab, with a search for lower electronic states, 3 runs (80 to 84 atoms): 25 to 381 s each on 16 vCPUs (AMD EPYC, Intel Xeon).", "r²SCAN+rVV10 single point on a slab, with a search for lower electronic states, 2 runs (80 to 84 atoms): 177 to 243 s each on 16 vCPUs (AMD EPYC, Intel Xeon).", "optB88-vdW single point on a slab, with a search for lower electronic states, 2 runs (80 to 84 atoms): 48 to 103 s each on 16 vCPUs (Intel Xeon).", "RPBE single point on a slab, with a search for lower electronic states, 2 runs (80 to 84 atoms): 28 to 65 s each on 16 vCPUs (AMD EPYC).", "rev-vdW-DF2 force constants of an adsorbate by finite differences in the DFT code (84 atoms): 716 s on 16 vCPUs (Intel Xeon)."]}